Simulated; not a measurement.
{"formula": "Zr4CuSnC2", "space_group": "P-6m2", "property": "optical response and colour of a metal", "method": {"name": "r²SCAN", "program": "dft", "known_error": "In our tests on 21 metals, its reflectance near 633 nm missed the measured one by 4 percentage points in the median, but by 19 to 28 in copper, TiN and AuAl₂, and in an earlier test by 38 in VN."}, "notes": ["The spectrum is that of independent particles, without local fields or spin–orbit coupling. The free electrons' damping isn't calculated, but taken as 0.1 eV. The transitions between bands are smeared by 0.1 eV, and their lifetimes, which would smooth peaks and dips, are left out.", "A reflectance is a flat surface's at normal incidence, and the colour is that of its mirror reflection in daylight. They and ε are means over polarisations. The film is free-standing and has that mean ε, and the sunlight is AM1.5G. The sphere is far smaller than the wavelength, and a value for a range is a mean over photon energy. The dip is the lowest clear local minimum from 390 to 750 nm, and its place is only rough.", "The lowest plasmon is taken as the first energy at which ε₁ rises through zero with an ε₂ under 2, or under 5 if that zero is sharp. The strongest peak of energy loss can lie far higher. Over 8 eV ε₁ often grazes zero, so the plasmon can be many eV wide, and another zero could have counted. Its energy hasn't been tested against measurement."], "structure": {"cell": {"a": 3.353, "c": 13.978}, "sites": [["Zr", "2g", 0, 0, 0.3264], ["Zr", "2h", "1/3", "2/3", 0.1441], ["Cu", "1a", 0, 0, 0], ["Sn", "1d", "1/3", "2/3", 0.5], ["C", "2i", "2/3", "1/3", 0.2376]], "relaxed_in": "r²SCAN", "starting_structure": "a calculated one from the Open Quantum Materials Database"}, "values": {"unscreened_plasma_energy_of_free_electrons_eV": 3.43, "least_unscreened_plasma_energy_over_polarisations_eV": 2.29, "polarisation_of_plasmon_and_onset": "across c", "lowest_plasmon_eV": 16.31, "interband_onset_eV": null, "reflectance_percent": {"450 nm": 46, "550 nm": 51, "633 nm": 44, "650 nm": 43}, "permittivity_at_633_nm": {"ε1": 6.7, "ε2": 16}, "dip_in_reflectance": {"wavelength_nm": 480, "reflectance_percent": 41}, "interband_ε2": {"0.5 eV": 63, "0.75 eV": 38, "1 eV": 38, "1.25 eV": 28, "1.5 eV": 16, "2 eV": 17, "3 eV": 15, "5 eV": 9.4}, "colour_CIELAB": {"L*": 75, "a*": -3, "b*": 4, "C*": 5}, "sunlight_absorbed_by_an_opaque_piece_percent": 46, "daylight_through_a_10_nm_film_percent": 27, "width_of_hyperbolic_range_eV": 0.0, "absorption_of_a_small_sphere_in_water_um2_per_um3": {"400 to 700 nm": 14, "700 to 1350 nm": 6.9}, "mean_interband_ε2_from_800_to_2500_nm": 35}, "ground_state": {"method": "r²SCAN", "program": "dft", "energy_above_hull_meV_per_atom": 107, "magnetic_order": "none"}, "notes_on_the_results": {"notes": ["The free electrons' plasma energy is 3.43 eV (3.9 across c and 2.3 along c). The plasmon is given for light polarised across c, where the crystal conducts best. That polarisation's ε₁ first rises through zero at 0.80 eV, but with an ε₂ of 30 that is too damped to count as a plasmon. The lowest zero that is sharp, or has little loss, is the plasmon at 16.31 eV.", "Up to 8 eV, the mean ε₂ of the transitions between bands has local peaks of 19 at 2.1 eV and 8.3 at 6.3 eV. For light polarised across c, the ε₂ of the transitions between bands is already over 1 at 0.3 eV, the lowest energy that is looked at, so no onset is given. A clear window, in which it stays under 1 just above the plasmon, is looked for only where the plasmon lies under 5 eV.", "At 633 nm, by axis, ε is 7.0 + 20i across c and 6.2 + 9.4i along c. Depending on the polarisation, it reflects 49% across c and 35% along c, a contrast of 14 points.", "Between 0.5 and 5 eV, a small sphere of it in water absorbs with its most prominent peak at 2.48 eV, where its cross-section for each volume is 18 μm² per μm³ and ε is −0.26 + 11i for the polarisation that absorbs most. By 5 eV that cross-section has risen further, to 56. The sphere's plasmon needs ε₁ near −3.5 and a small ε₂.", "From 3.86 eV to 4.76 eV, ε₁ is negative for one polarisation and positive for another, and that is the widest of several such stretches. But to count as hyperbolic it has to be larger in size than ε₂ in both, and no such range is 0.05 eV wide. Within that stretch it comes nearest at 4.20 eV, where ε is −2.9 + 11i across c and 4.8 + 13i along c."]}, "run_times": {"this_property": ["r²SCAN single point with independent-particle optics (8 atoms, 676 k-points, 107 bands, k·p interpolation between the k-points): 86 s on 4 vCPUs (Intel Xeon)."]}}